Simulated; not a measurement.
{"formula": "Tl2Y2PaSe6", "space_group": "C2/m", "property": "magnetic ordering temperature, exchange couplings and magnons", "method": {"name": "r²SCAN+rVV10 fit to collinear orders' energies, with a classical Monte Carlo", "program": "The DFT code and UppASD 6.0.2", "known_error": "Our tests had too few crystals with such spins to give its error."}, "notes": ["These values belong to the calculated collinear order, which may well not be the real one, and another order would have others.", "The couplings are from the energies of collinear orders, with the relaxed crystal held. 10 runs were made, in cells of up to 22 atoms. The k-meshes have 30 to 32 points.", "The Curie–Weiss temperature is much rougher than an ordering temperature, and can have the wrong sign where couplings compete.", "With the same couplings, quantum spins S would have mean-field and Curie–Weiss temperatures (S + 1)/S times as large as these classical ones.", "The remaining notes are on the crystal's structure and ground state.", "Few compounds of Pa have been made, so a missing competing phase is likelier than usual.", "A partly filled 5f shell has several states in r²SCAN, and a calculation can end in one that is up to 0.1 eV per atom above the lowest, with another gap and another ranking of the magnetic orders.", "r²SCAN puts the filled 5f levels of protactinium too high and the empty ones too low, so the real gap may be much wider than r²SCAN's.", "With spin–orbit coupling a gap in r²SCAN+rVV10 is usually too narrow, so it needn't be nearer the real one than the gap without.", "r²SCAN+rVV10 can choose the wrong magnetic order, or give one to a crystal that really has none."], "caution": "Some of these results are doubtful; see the notes after them.", "structure": {"cell": {"a": 7.17, "b": 12.44, "c": 8.064, "beta": 107.38}, "sites": [["Tl", "4g", 0, 0.167, 0], ["Y", "4h", 0, 0.3331, 0.5], ["Pa", "2c", 0, 0, 0.5], ["Se", "4i", 0.2635, 0, 0.2939], ["Se", "8j", 0.2347, 0.1662, 0.7055]], "relaxed_in": "r²SCAN+rVV10", "starting_structure": "a calculated one from the Alexandria database"}, "values": {"curie_temperature_K": null}, "ground_state": {"method": "r²SCAN+rVV10", "program": "dft", "energy_above_hull_meV_per_atom": 24, "magnetic_order": "ferromagnetic", "kind_of_order_is_decided_in_this_method": false}, "notes_on_the_results": {"notes": ["Because of the f moments of Pa, none of the figures below is given as a value.", "They are fitted to E = −Σ J e·e over pairs of unit vectors, so a positive J favours parallel spins. There are 4 couplings, out to 9.0 Å, which take in those of longer bonds. Of the couplings, 2 are too small to tell from none, and taken as none. The fit misses the energies by 0.01 meV per spin, where those energies span 2.6 meV per spin. The spins are Pa 1.0 μB, by the orders' net moments. Spin–orbit coupling is left out, and the functional describes the f moments of Pa badly, so what follows may be far from the truth.", "The chief couplings in meV, each with the first atom's number of such neighbours: Pa–Pa +0.63 (4 at 7.18 Å), +0.48 (2 at 7.18 Å).", "All of one atom's couplings add up to: Pa +3.51 meV.", "In the model this order is stable against every small turn, so no spiral, canting or other order lies lower.", "In a classical Monte Carlo (UppASD) it orders at 6.5 K, against 14 K in mean field. In one direction its order has next to no stiffness, since its layers or chains are hardly coupled or since couplings cancel, and a lone layer or chain of such spins never quite orders. So the Monte Carlo's figure is only an estimate: the temperature at which the order spreads across the finite sample that was simulated, or across one of its layers. Whether and where the real crystal orders would depend on its anisotropy and on quantum fluctuations, which are left out. The Curie–Weiss temperature is +14 K for these classical spins.", "Magnons, by UppASD's linear spin-wave theory without anisotropy: their band is 11 meV wide, and some spins twist almost freely, at least in one direction, so no stiffness is given for the long waves.", "The remaining notes are on the crystal's structure and ground state.", "The ground state's moments on protactinium are the spins alone, without the orbital moments that spin–orbit coupling brings. The real moments on protactinium, and their order, may be quite different, or they may vanish.", "The magnetic order is undecided, since the lowest states are too close to rank with confidence."]}, "run_times": {"this_property": ["r²SCAN+rVV10 single point, 10 runs (22 atoms, spin-polarised): from 16 s (32 k-points) to 63 s (30 k-points) on 16 vCPUs, summing to 5.8 min.", "UppASD, classical Heisenberg Monte Carlo temperature scan with the model's ground state and spin waves (1 spin and 3 couplings per cell, supercells of some thousands of spins): 18 s on 16 vCPUs (Intel Xeon).", "Together these used 98 vCPU-minutes."]}}